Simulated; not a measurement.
{"formula": "SrGaGeH", "space_group": "P3m1", "property": "surface energy and band edges", "of": {"face": "(1 0 -1 1)", "terminations": ["half a plane of H, with Ga at 1.02 Å beneath it as cut", "half a plane of H, with Ge at 0.60 Å beneath it as cut"]}, "method": {"name": "r²SCAN on a slab", "program": "dft"}, "notes": ["The cut leaves half of one plane on each side, and a face that ends in a whole plane can have very different values.", "The cut breaks 7.7 Sr–Ge (3.27 Å), 5.8 Sr–H (2.48 Å), 3.8 Ga–Ge (2.50 Å) and 1.9 Ga–H (1.73 Å) bonds per nm², besides 7.7 Sr–Ga (3.29 Å) contacts, for the two new faces together.", "The slab's two sides differ, so its energy and stress are their means, and any pair of numbers is in the order of the terminations.", "The slab is bare and stoichiometric. A learned potential (PET-OMat) chose its cut."], "caution": "Some of these results are doubtful; see the notes after them.", "structure": {"cell": {"a": 4.212, "c": 4.993}, "sites": [["Sr", "1a", 0, 0, 0], ["Ga", "1b", "1/3", "2/3", 0.4447], ["Ge", "1c", "2/3", "1/3", 0.562], ["H", "1b", "1/3", "2/3", 0.0981]], "relaxed_in": "r²SCAN", "starting_structure": "a calculated one from the Materials Project", "slab": {"atoms": 56, "thickness_A": 20.6, "surface_cell": {"a": 4.21, "b": 12.37, "gamma": 90.0}}}, "values": {"mean_surface_energy_J_per_m2": null, "ionisation_energy_eV": null, "electron_affinity_eV": null}, "ground_state": {"method": "r²SCAN", "program": "dft", "energy_above_hull_meV_per_atom": 0, "magnetic_order": "none"}, "notes_on_the_results": {"notes": ["As cut, the slab has an electric field inside, from a polar cut or from charge that passes between its sides, and it wasn't relaxed. Another termination of this face needn't have one. Such a field tilts a slab's levels, and makes its energy depend on its thickness. So its figures are unreliable, and none is given as a value.", "The remaining notes are on the crystal's structure and ground state.", "At its size, the gap in r²SCAN is typically 20 to 40% too narrow, by our tests, and can be under half the real one."], "on_the_method": {"known_error": "None applies, since it gives no value."}}, "run_times": {"this_property": ["The learned potential PET-OMat, first guess at the structure, which DFT may not use (4 atoms): 10 s on 4 vCPUs (Intel Xeon).", "The learned potential PET-OMat, screening and relaxations of candidate slabs, 4 runs (at most 128 atoms): from 32 s (1 face) to 1.9 min (14 faces) on 16 vCPUs, summing to 4.0 min.", "r²SCAN single point, 8 runs: from 5 s (4 atoms, 7×7×7 k-mesh) to 13 min (28 atoms, 169 k-points, cell with vacuum) on 4 vCPUs, summing to 19 min.", "r²SCAN single point (20 atoms, 169 k-points, cell with vacuum): 4 s on one H100 GPU.", "r²SCAN single point, 7 runs: from 16 s (24 atoms, 42 k-points, cell with vacuum) to 2.7 min (56 atoms, 65 k-points, cell with vacuum) on 16 vCPUs (AMD EPYC), summing to 7.0 min.", "r²SCAN single point, 6 runs: from 16 s (16 atoms, 16 k-points, cell with vacuum) to 80 s (4 atoms, 2,574 k-points) on 4 vCPUs (AMD EPYC), summing to 3.4 min.", "r²SCAN relaxation in a fixed cell, 3 runs (cell with vacuum): from 18 s (16 atoms, 30 k-points, 5 steps) to 73 s (28 atoms, 81 k-points, 6 steps) on 16 vCPUs, summing to 2.1 min.", "r²SCAN single point with band energies (24 atoms, 42 k-points, bands at 33 k-points, cell with vacuum): 43 s on 16 vCPUs (AMD EPYC).", "r²SCAN single point with band energies (4 atoms, 243 k-points, bands at 1 k-point): 7 s on 4 vCPUs (AMD EPYC).", "HSE06 single point with band energies (4 atoms, 243 k-points, bands at 3 k-points): 9 s on 16 vCPUs (AMD EPYC).", "HSE06 single point, 2 runs (cell with vacuum): 38 s (16 atoms, 16 k-points) and 45 s (20 atoms, 25 k-points) on 16 vCPUs (AMD EPYC).", "r²SCAN relaxation in a fixed cell (20 atoms, 36 k-points, cell with vacuum, 5 steps): 50 s on 4 vCPUs (AMD EPYC 9R45).", "r²SCAN relaxation in a fixed cell (20 atoms, 81 k-points, cell with vacuum, 5 steps): 5 s on one H100 GPU.", "r²SCAN single point with band energies (4 atoms, 288 k-points, bands at 1 k-point): 5 s on 4 vCPUs (Intel Xeon 6975P-C).", "Together these used 5.6 vCPU-hours and 8 s of an H100.", "These runs were for 4 cuts of its faces together."]}}